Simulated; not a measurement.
{"formula": "TlNdS2", "space_group": "R-3m", "property": "point defect", "of": {"defect": "Tl vacancy"}, "method": {"name": "r²SCAN+rVV10 supercell at one k-point, searched from several starting structures in PBEsol, corrected for its size, and set against HSE06's band edges", "program": "VASP 6.6.1, with our DFT code for the band edges and the permittivity, and pydefect 0.10.1 for the correction"}, "notes": ["Charges from +1 to −1 were calculated, in a supercell of 48 atoms whose images lie 11.4 Å apart. There, at one mean-value k-point, away from Γ, VASP relaxed eight defect structures with PBEsol, and then, with r²SCAN+rVV10, the best at each charge that the defect held. A relaxation stops, often at its first step in the second functional, once it is predicted to gain under 4 meV more in the first or 8 meV in the second, and that gain is counted. One that runs out of steps may have up to 50 meV left. The size correction (after Kumagai and Oba) uses a static permittivity of 20 to 27 by axis.", "The remaining notes are on the crystal's structure and ground state.", "Nd is calculated as trivalent, with its 4f electrons held in the core, so their moment and levels are left out. Its PAW file is pslibrary's, regenerated with an added f projector that was set by agreement with VASP.", "The gap in r²SCAN+rVV10 is typically 20 to 30% too narrow, by our tests.", "The ground state's values with spin–orbit coupling are our DFT code's without it, plus the changes that VASP finds in r²SCAN, since our DFT code can't add it with our PAW files that hold 4f electrons in the core."], "caution": "Some of these results are doubtful; see the notes after them.", "values": {"host_band_gap_eV": 2.16, "stable_charges": [0, -1], "transition_levels": [{"charges": "0/-1", "above_valence_band_eV": 0.01, "below_conduction_band_eV": 2.15, "kind": "shallow acceptor"}], "formation_energy_with_fermi_level_at_valence_band_top_eV": {"0": 1.13, "-1": 1.14}, "formation_energy_with_fermi_level_in_mid_gap_eV": 0.06, "growth_for_these_energies": {"favours_the_defect": "most", "chemical_potentials_from_elements_at_0_K_eV": {"Tl": -0.52}, "in_equilibrium_with": ["solid Nd₁₀S₁₉ from the Materials Project", "solid Tl₂S from the Materials Project"]}, "opposite_growth": {"chemical_potentials_from_elements_at_0_K_eV": {"Tl": 0.0}, "in_equilibrium_with": ["elemental Tl"], "adds_to_formation_energy_eV": 0.51}}, "structure": {"cell": {"a": 4.145, "c": 22.288}, "sites": [["Tl", "3a", 0, 0, 0], ["Nd", "3b", 0, 0, 0.5], ["S", "6c", 0, 0, 0.2358]], "relaxed_in": "r²SCAN+rVV10", "starting_structure": "a calculated one from the Materials Project"}, "ground_state": {"method": "r²SCAN+rVV10", "program": "our DFT code", "energy_above_hull_meV_per_atom": 0, "magnetic_order_without_4f_moments": "none"}, "notes_on_the_results": {"notes": ["Aligned by the mean electrostatic potential, HSE06's valence-band top lies 0.19 eV below r²SCAN+rVV10's, and its conduction-band bottom 0.20 eV above r²SCAN+rVV10's, whose gap is 1.76 eV with the supercell's settings. These values leave out spin–orbit coupling, which hardly changes the ground state's gap. The 4f electrons of Nd are held in the core, so any band edge, level or trapping that they would bring is left out. Unless it is said below, a deep level stays put while those edges move, so its depth changes by that edge's shift.", "The level (0/−1) is shallow: no deeper state of its hole was found by a search that began in PBEsol, and a hydrogen-like model with a calculated band mass of 0.35 free-electron masses binds it by under 0.01 eV.", "At a charge of −1, its 6 nearest S (at first 3.23 Å away) move by under 0.05 Å on average.", "With the Fermi level at the valence-band top, the formation energy is 2.52 eV at a charge of +1. By these runs that charge is never stable, and in a larger cell the defect may not keep it.", "With the Fermi level less than 1.02 eV below the conduction-band bottom its energy is below zero, so it would form until it had pushed the Fermi level back."], "on_the_method": {"known_error": "This sort of defect wasn't checked systematically, but donors' levels deeper than 0.1 eV were 0.4 eV from measured ones on average, and anion vacancies' 0.6 eV; formation energies were 0.5 eV off for Schottky and Frenkel pairs, nearly all in halides, and a like calculation of neutral oxygen vacancies was 0.8 eV off."}}, "run_times": {"this_property": ["Our DFT code, r²SCAN single point, 2 runs (4 atoms): 5 s (100 k-points) and 6 s (392 k-points) on 4 vCPUs (AMD EPYC).", "Our DFT code, r²SCAN single point with band energies, 3 runs (4 atoms): from 6 s (100 k-points, bands at 42 k-points) to 8 s (100 k-points, bands at 68 k-points) on 4 vCPUs (AMD EPYC), summing to 20 s.", "Our DFT code, HSE06 single point with band energies, 2 runs (4 atoms, 100 k-points): 2.1 min (bands at 1 k-point) and 2.5 min (bands at 3 k-points) on 16 vCPUs (AMD EPYC).", "Our DFT code, r²SCAN DFPT Γ-point phonons, permittivity and Born charges with their ground state (4 atoms, 196 k-points, 256-point k-mesh for the field's response in a reduced basis, 1,920-point k-mesh for the sum of the electric susceptibility): 4.1 min on 4 vCPUs (AMD EPYC).", "pydefect, finite-size charge corrections, 7 runs: 2 s each on 4 vCPUs (AMD EPYC), summing to 14 s.", "Its runs, timed or not, include those on the perfect crystal, and any on an element, but not those behind its hull of competing phases."]}}